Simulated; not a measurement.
{"material": "amorphous SiO₂/largely crystalline HfO₂ with an oxide layer of 50% Nd and 50% W", "family": "dipole layers between amorphous silica and largely crystalline hafnia", "design": {"dopant": "W", "codopant": "Nd", "share": 50}, "added_cations_1e14_per_cm2": {"Nd": 3.63, "W": 3.63}, "method": "Learned potentials made this structure. NEP89 quenched the two films, and PET-MAD relaxed them, and then, with every mass set to 25 u, melted the middle of the stack at 5000 K, held it at 3200 K for 4.5 ps, cooled it to 1400 K in 9 ps and then to 100 K, and relaxed it. r²SCAN in our DFT code at 500 eV (PAW, Γ point, dipole correction) then relaxed it for up to 12 steps, towards 0.12 eV/Å. Atoms tagged 0 stayed where the potentials put them, and those tagged 2 moved as one body. The undoped stacks' and crystalline oxides' values were calculated beforehand in our DFT code, with the same PAW files. A threshold shift is the vacuum step of a blank, which is the same stack with a layer of HfO₂, less this stack's. The learned potential is poor for open 4f shells, so it melted La in place of Nd, and only the DFT relaxation tells the two apart. There Nd is trivalent, with its 4f electrons held in the core, so their levels are left out of the gap.", "check_against_measurements": "This method missed its check: for six elements, differences between mean shifts were 0.32 V off, where 0.25 was allowed and predicting no change gives 0.44. That supports a large change's direction, and not its size. The other quantities are unchecked. No measured shift was compared for Nd. No measured shift was compared for W.", "limits": "There is no silicon channel, gate metal or fixed charge, and the layer was put at the interface by hand. The potentials have no explicit long-range electrostatics. PET-MAD's energies favour large dipoles more than r²SCAN's do, so it probably exaggerates differences between layers. The slab's free faces can set its gap. The melt's height is fixed by an assumed volume for each oxide, which the added thickness mostly repeats.", "note": "This is one small glass. Its step scatters from glass to glass by 0.6 to 1.2 V, depending on the layer, so only the mean of many is a prediction. A state's shares are as our DFT code divides it among the atoms, and another division would give other shares.", "caution": "Some of these results are doubtful; see the notes after them.", "zero_of_the_shifts": "The blank only adds HfO₂ to HfO₂, which should shift nothing, yet its vacuum step lies 0.26 ± 0.05 V from that of the stack with no layer, for an unknown cause. So the zero of these shifts is unsure by about that much, and those from the blank were mostly more negative than the measured ones.", "threshold_shift_of_all_cells_V": {"mean": -0.322, "standard_error": 0.081, "cells": 128, "mean_from_the_stack_with_no_layer": -0.058}, "r2SCAN": {"vacuum_step_hafnia_less_silica_eV": -0.663, "slab_gap_eV": 3.034, "highest_filled_state_shares": {"O": 0.96, "Si": 0.0, "Hf": 0.04, "W": 0.0, "Nd": 0.0}, "lowest_empty_state_shares": {"O": 0.38, "Si": 0.0, "Hf": 0.06, "W": 0.55, "Nd": 0.01}, "threshold_shift_V": -0.72, "largest_force_left_eV_per_angstrom": 1.599, "dopants": {"Nd": {"effective_coordination_number": 5.4, "oxygen_bond_angstrom": 2.378, "share_of_its_oxygens_on_Si": 0.33, "share_of_its_oxygens_on_Hf": 0.33}, "W": {"effective_coordination_number": 4.75, "oxygen_bond_angstrom": 1.848, "share_of_its_oxygens_on_Si": 0.05, "share_of_its_oxygens_on_Hf": 0.53}}, "Si_O_Si_bridges": 45, "oxygens_on_one_Si": 6, "O_O_bonds": 0}, "structure_from_the_learned_potentials": {"cell_angstrom": [10.5, 10.5, 30.0], "elements": "O O O O O O O O Si O Si O O O Si O Si O O Si O Si O O Si Si Si O O O Si O O O Si O Si O O O Si O O O O O O O O Si Si Si Si O Si O O O O Si O O Si O Si O Si O O O Si Si Hf O O Hf Hf O O O O Hf O O O O O Hf O Hf O O O O Hf O O Hf O Hf O Hf O O O O O O Hf O O O O Hf Hf Hf O Hf O O Hf O O O Hf O Hf O O O Hf Hf O O Hf O Hf O O O Hf O Hf O O O O O O O O O W O O W Nd O W Nd O O O Nd Nd W O O O O", "tags": "00101010110110110010100000011110010101010110100010100010111100111010101121212222121221211112112121121212221122221211212211212212212211211112121111111111111111111111111111", "positions_angstrom": [[5.346, 7.885, 5.524], [6.791, 5.822, 5.925], [5.32, 8.773, 12.386], [0.037, 2.566, 6.74], [6.838, 6.715, 12.104], [3.437, 4.273, 8.159], [8.803, 5.019, 12.443], [1.665, 0.792, 5.772], [5.12, 10.287, 13.019], [7.578, 1.169, 10.628], [1.586, 2.216, 6.534], [7.479, 5.129, 10.111], [2.277, 8.218, 11.862], [2.336, 8.826, 7.27], [8.504, 0.68, 9.387], [1.62, 3.263, 9.89], [7.77, 0.373, 6.373], [4.191, 5.452, 5.9], [5.863, 2.715, 11.78], [1.474, 7.513, 7.747], [6.561, 0.573, 13.081], [8.383, 5.905, 6.194], [7.542, 0.557, 7.968], [5.347, 9.317, 7.72], [9.937, 8.491, 5.984], [5.214, 8.133, 8.835], [2.143, 9.734, 5.909], [10.484, 3.076, 11.735], [4.639, 10.009, 14.502], [3.934, 8.206, 9.802], [1.122, 8.336, 13.004], [5.153, 6.782, 7.92], [8.458, 3.424, 8.059], [3.275, 3.031, 12.322], [2.932, 2.97, 8.974], [4.236, 0.626, 11.954], [5.375, 6.476, 6.322], [9.087, 7.133, 10.776], [8.534, 5.994, 7.819], [3.051, 5.905, 11.013], [9.028, 3.075, 6.561], [7.837, 9.083, 11.89], [9.929, 4.506, 9.688], [8.937, 9.77, 6.074], [2.798, 3.816, 14.902], [9.098, 7.178, 5.447], [3.725, 9.862, 5.468], [1.899, 6.135, 6.967], [9.178, 9.725, 9.776], [8.52, 4.809, 8.93], [6.53, 8.225, 11.506], [2.922, 4.879, 6.728], [5.168, 9.394, 6.092], [10.449, 7.977, 7.438], [9.21, 8.748, 11.088], [0.84, 8.941, 5.205], [6.442, 8.189, 9.893], [9.812, 1.727, 9.472], [10.391, 8.983, 12.139], [0.038, 3.048, 10.104], [6.382, 10.398, 5.659], [2.355, 1.893, 7.92], [2.727, 7.38, 10.524], [4.081, 2.336, 9.89], [7.109, 1.734, 12.088], [8.192, 1.866, 5.864], [4.331, 2.204, 11.501], [2.261, 3.598, 5.936], [1.573, 7.35, 9.351], [8.988, 4.465, 5.71], [9.451, 3.597, 12.904], [8.103, 5.966, 11.369], [3.712, 2.454, 24.37], [10.46, 3.881, 14.113], [2.423, 4.207, 24.74], [2.767, 7.293, 17.525], [1.047, 4.206, 23.27], [10.424, 9.456, 22.974], [7.704, 5.949, 22.779], [7.699, 9.451, 22.779], [2.139, 5.667, 16.373], [3.709, 9.454, 24.371], [5.973, 9.472, 18.717], [5.178, 5.955, 22.972], [4.863, 7.704, 24.791], [6.816, 4.218, 21.218], [2.451, 9.454, 22.787], [2.738, 2.306, 20.627], [1.321, 4.105, 20.897], [7.863, 8.993, 17.977], [6.402, 0.712, 21.133], [7.669, 7.702, 24.732], [8.494, 0.312, 18.334], [8.223, 3.55, 18.538], [1.046, 7.707, 23.272], [3.546, 5.902, 18.906], [2.418, 0.704, 24.742], [2.081, 9.409, 20.584], [1.157, 7.507, 21.17], [3.714, 5.954, 24.368], [10.418, 9.514, 19.98], [6.298, 4.205, 23.265], [3.662, 0.398, 20.424], [10.109, 7.706, 24.795], [4.865, 4.204, 24.792], [2.421, 7.707, 24.743], [10.101, 4.788, 17.064], [0.531, 0.096, 16.874], [8.957, 9.454, 24.363], [2.454, 5.958, 22.786], [10.427, 2.456, 22.974], [5.173, 9.456, 22.975], [9.274, 5.666, 20.175], [8.959, 2.455, 24.364], [5.303, 9.466, 20.56], [10.375, 6.56, 15.888], [4.86, 0.705, 24.794], [10.251, 4.238, 19.084], [7.667, 0.707, 24.728], [10.108, 0.705, 24.792], [10.253, 7.528, 19.446], [4.748, 5.432, 14.232], [7.67, 4.207, 24.741], [6.233, 7.721, 21.199], [6.29, 0.706, 23.262], [7.701, 2.463, 22.78], [10.154, 0.864, 19.248], [10.43, 5.957, 22.979], [10.112, 4.203, 24.794], [9.31, 2.244, 20.38], [1.044, 0.706, 23.27], [8.959, 5.953, 24.366], [1.741, 8.391, 18.854], [8.188, 7.826, 19.597], [6.293, 7.706, 23.262], [3.71, 8.231, 20.583], [2.414, 5.865, 20.604], [3.951, 4.261, 20.798], [1.028, 5.898, 19.013], [2.452, 2.452, 22.788], [7.343, 6.148, 20.59], [5.175, 2.456, 22.974], [7.36, 2.417, 20.609], [6.079, 5.449, 19.128], [1.476, 9.542, 14.112], [7.3, 4.778, 15.893], [5.762, 2.764, 19.287], [6.488, 2.196, 16.617], [9.593, 7.706, 17.49], [6.883, 8.922, 16.263], [1.32, 8.02, 16.203], [8.269, 2.497, 12.929], [3.851, 5.065, 15.719], [9.114, 2.397, 15.933], [1.242, 0.934, 20.91], [4.704, 4.207, 19.049], [2.022, 4.741, 12.633], [8.791, 6.938, 14.922], [1.854, 9.919, 15.914], [5.21, 0.162, 16.558], [3.291, 9.3, 16.961], [0.887, 6.934, 13.787], [4.683, 4.172, 17.072], [0.956, 2.833, 16.073], [6.61, 7.026, 14.869], [7.845, 3.319, 16.738], [0.584, 2.477, 18.424], [4.424, 6.81, 16.384], [3.199, 2.959, 18.806], [2.696, 1.008, 15.723]]}, "structure_after_r2SCAN": {"cell_angstrom": [10.5, 10.5, 30.0], "elements": "O O O O O O O O Si O Si O O O Si O Si O O Si O Si O O Si Si Si O O O Si O O O Si O Si O O O Si O O O O O O O O Si Si Si Si O Si O O O O Si O O Si O Si O Si O O O Si Si Hf O O Hf Hf O O O O Hf O O O O O Hf O Hf O O O O Hf O O Hf O Hf O Hf O O O O O O Hf O O O O Hf Hf Hf O Hf O O Hf O O O Hf O Hf O O O Hf Hf O O Hf O Hf O O O Hf O Hf O O O O O O O O O W O O W Nd O W Nd O O O Nd Nd W O O O O", "tags": "00101010110110110010100000011110010101010110100010100010111100111010101121212222121221211112112121121212221122221211212211212212212211211112121111111111111111111111111111", "positions_angstrom": [[5.346, 7.885, 5.524], [6.791, 5.822, 5.925], [5.357, 8.73, 12.493], [0.037, 2.566, 6.74], [6.84, 6.714, 12.099], [3.437, 4.273, 8.159], [8.809, 4.974, 12.43], [1.665, 0.792, 5.772], [5.031, 10.301, 12.92], [7.621, 1.155, 10.638], [1.586, 2.216, 6.534], [7.506, 5.138, 10.125], [2.283, 8.442, 11.778], [2.336, 8.826, 7.27], [8.497, 0.668, 9.362], [1.63, 3.241, 9.916], [7.77, 0.373, 6.373], [4.191, 5.452, 5.9], [5.888, 2.706, 11.745], [1.474, 7.513, 7.747], [6.487, 0.56, 13.096], [8.383, 5.905, 6.194], [7.542, 0.557, 7.968], [5.347, 9.317, 7.72], [9.937, 8.491, 5.984], [5.214, 8.133, 8.835], [2.143, 9.734, 5.909], [10.417, 3.004, 11.661], [4.266, 10.239, 14.297], [3.931, 8.18, 9.792], [1.101, 8.69, 12.863], [5.153, 6.782, 7.92], [8.458, 3.424, 8.059], [3.306, 2.87, 12.322], [2.932, 2.97, 8.974], [4.35, 0.54, 11.651], [5.375, 6.476, 6.322], [9.118, 7.138, 10.825], [8.534, 5.994, 7.819], [2.939, 5.989, 11.124], [9.028, 3.075, 6.561], [7.821, 9.102, 11.856], [9.957, 4.486, 9.638], [8.937, 9.77, 6.074], [2.488, 4.437, 14.74], [9.098, 7.178, 5.447], [3.725, 9.862, 5.468], [1.899, 6.135, 6.967], [9.09, 9.673, 9.655], [8.52, 4.809, 8.93], [6.525, 8.219, 11.516], [2.922, 4.879, 6.728], [5.168, 9.394, 6.092], [10.449, 7.977, 7.438], [9.172, 8.777, 11.014], [0.84, 8.941, 5.205], [6.422, 8.192, 9.906], [9.828, 1.686, 9.396], [10.384, 9.235, 11.93], [0.027, 3.01, 10.042], [6.382, 10.398, 5.659], [2.355, 1.893, 7.92], [2.684, 7.441, 10.548], [4.137, 2.396, 9.832], [7.093, 1.687, 12.092], [8.192, 1.866, 5.864], [4.379, 2.162, 11.421], [2.261, 3.598, 5.936], [1.562, 7.358, 9.345], [8.988, 4.465, 5.71], [9.42, 3.528, 12.862], [8.118, 5.972, 11.398], [3.145, 3.15, 24.124], [10.503, 3.795, 13.994], [1.856, 4.903, 24.494], [2.513, 8.019, 17.238], [0.479, 4.902, 23.024], [9.857, 10.152, 22.728], [7.137, 6.645, 22.533], [7.131, 10.147, 22.533], [1.877, 6.377, 16.16], [3.141, 10.15, 24.125], [5.554, 10.084, 18.459], [4.61, 6.651, 22.726], [4.295, 8.4, 24.545], [6.265, 4.901, 20.962], [1.883, 10.15, 22.541], [1.923, 3.197, 20.272], [0.802, 4.77, 20.66], [7.492, 9.529, 17.726], [5.755, 1.346, 20.88], [7.101, 8.399, 24.486], [8.159, 0.835, 17.892], [8.004, 3.918, 18.534], [0.478, 8.403, 23.026], [3.276, 6.687, 18.652], [1.85, 1.4, 24.496], [1.606, 10.116, 20.381], [0.591, 8.212, 20.966], [3.147, 6.65, 24.122], [10.073, 10.147, 19.645], [5.73, 4.901, 23.019], [3.16, 0.84, 20.004], [9.542, 8.403, 24.549], [4.297, 4.9, 24.546], [1.853, 8.403, 24.497], [9.992, 5.376, 16.89], [0.344, 0.932, 16.308], [8.39, 10.15, 24.117], [1.887, 6.654, 22.54], [9.859, 3.152, 22.728], [4.606, 10.152, 22.729], [8.834, 6.304, 19.858], [8.392, 3.151, 24.118], [4.78, 10.113, 20.271], [10.2, 7.184, 15.692], [4.293, 1.401, 24.548], [10.022, 5.024, 18.881], [7.1, 1.403, 24.482], [9.54, 1.401, 24.546], [9.869, 8.16, 19.207], [4.645, 5.87, 14.078], [7.103, 4.903, 24.495], [5.736, 8.368, 20.915], [5.723, 1.402, 23.016], [7.134, 3.159, 22.534], [9.596, 1.465, 19.103], [9.862, 6.653, 22.733], [9.544, 4.899, 24.548], [8.57, 2.234, 20.496], [0.476, 1.402, 23.024], [8.391, 6.649, 24.12], [1.508, 8.965, 18.698], [7.812, 8.497, 19.426], [5.726, 8.402, 23.016], [3.157, 8.645, 20.648], [2.196, 6.97, 20.398], [3.448, 4.987, 20.539], [0.747, 6.627, 18.863], [1.885, 3.148, 22.542], [6.893, 6.807, 20.333], [4.607, 3.152, 22.728], [6.772, 3.026, 20.406], [5.738, 6.106, 18.804], [1.43, 10.05, 13.784], [7.077, 5.326, 15.946], [5.262, 3.408, 18.999], [6.195, 2.654, 16.405], [9.238, 8.299, 17.261], [6.548, 9.341, 16.013], [1.012, 8.802, 16.026], [8.243, 2.44, 12.95], [3.594, 5.716, 15.501], [8.897, 3.038, 15.945], [0.781, 1.565, 20.764], [4.27, 4.914, 18.867], [1.942, 4.511, 12.465], [8.626, 7.317, 14.656], [1.715, 10.598, 15.55], [4.982, 0.638, 16.24], [3.032, 9.986, 16.77], [0.762, 7.411, 13.77], [4.391, 4.823, 16.837], [0.831, 3.371, 16.077], [6.438, 7.376, 14.758], [7.515, 3.789, 16.715], [0.281, 3.073, 18.598], [4.167, 7.453, 16.083], [2.691, 3.845, 18.44], [2.674, 1.644, 15.469]]}, "notes_on_the_results": {"known_limit": "Where our DFT code holds a lanthanide's 4f shell in the core, it uses pslibrary's PAW files with an added f projector. That projector was set by agreement with VASP, so a repeat in VASP isn't wholly independent. "}, "run_times": ["melt and quench of 2 cells with the learned potential PET-MAD, 64 runs (170 atoms): 2,180 to 5,684 s each on 4 vCPUs (AMD EPYC, Intel Xeon).", "r²SCAN relaxation in our DFT code, 128 runs (170 atoms): 143 to 1,262 s each on 16 vCPUs (AMD EPYC, Intel Xeon).", "HSE06 single point in our DFT code, 4 runs (170 atoms): 430 to 771 s each on 16 vCPUs (AMD EPYC, Intel Xeon)."]}